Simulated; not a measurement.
{"formula": "PtAg3Au4", "space_group": "Immm", "property": "Mössbauer parameters", "of": {"nucleus": "197Au"}, "method": {"name": "r²SCAN", "program": "dft", "known_error": "Those of linear gold(I) were 11 to 38% too small, and those of square-planar gold(III) up to 1.9 mm/s off, most of all where the measured one is near zero."}, "notes": ["Spin–orbit coupling is left out, which can move the gradients at and beside Pt and Au. In our tests it moved some heavy elements' by next to nothing, and Bi's in Bi₂Se₃ by over half.", "Where the asymmetry is near 1, the signs and Vzz's axis say little."], "values": {"sites": {"Au1": {"isomer_shift_mm_per_s": null, "quadrupole_splitting_mm_per_s": -0.4, "Vzz_1e21_V_per_m2": -3.33, "asymmetry": 0.89, "Vzz_axis": "along a (towards a neighbouring Au)"}, "Au2": {"isomer_shift_mm_per_s": null, "quadrupole_splitting_mm_per_s": 1.03, "Vzz_1e21_V_per_m2": 9.61, "asymmetry": 0.19, "Vzz_axis": "along c"}}}, "structure": {"cell": {"a": 2.946, "b": 4.821, "c": 19.46}, "sites": [["Pt", "2a", 0, 0, 0], ["Ag", "2c", 0.5, 0.5, 0], ["Ag", "4i", 0, 0, 0.2432], ["Au", "4j", 0.5, 0, 0.1196], ["Au", "4j", 0.5, 0, 0.3694]], "relaxed_in": "r²SCAN", "starting_structure": "a calculated one from the Alexandria database"}, "ground_state": {"method": "r²SCAN", "program": "dft", "energy_above_hull_meV_per_atom": 60, "magnetic_order": "none"}, "notes_on_the_results": {"notes": ["The parameters are for atoms at rest. Velocities are for the γ ray of 77.3 keV. The splitting has the sign of eQVzz, for the ground level's tabulated quadrupole moment Q of +547 mb (Stone, IAEA, INDC(NDS)-0833, 2021). A site's number counts its element's sites in the structure's order.", "At Au1 the isomer shift comes out as +0.33 mm/s.", "At Au2 the isomer shift comes out as −0.19 mm/s.", "By Löwdin's projections in the DFT code, Au1's d orbitals hold 9.74 electrons, and dxy + dx²−y² − (dxz + dyz)/2 − dz² is 0.00, with z along the axis of Vzz; Au2's d orbitals hold 9.79 electrons, and dxy + dx²−y² − (dxz + dyz)/2 − dz² is −0.02, with z along the axis of Vzz. These counts move charge from anions to cations, so they compare only between sites with like neighbours, and to about 0.03 electron. A positive imbalance makes Vzz more positive, but uneven p orbitals, which aren't counted, often outweigh it.", "The isomer shift is against a source in Pt, from the density at the nucleus by a straight line that is fitted to the measured shifts of 12 sites. It misses those by nearly a fifth of their range, so the shift isn't given as a value."]}, "run_times": {"this_property": ["r²SCAN single point with electric field gradients (8 atoms, 3,240 k-points): 28 s on 16 vCPUs (Intel Xeon).", "r²SCAN single point with electric field gradients on a coarser k-mesh as a check (8 atoms, 1,536 k-points): 62 s on 4 vCPUs (Intel Xeon).", "r²SCAN single point (8 atoms, 640 k-points): 86 s on 4 vCPUs (Intel Xeon).", "Together these used 17 vCPU-minutes."]}}